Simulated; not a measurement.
{"formula": "MoO(PO4)", "space_group": "P4/n", "property": "vacancy", "of": {"defect": "O vacancy", "site": ["O", "2c", 0.25, 0.25, 0.7127], "charge": 0}, "method": {"name": "r²SCAN+U+rVV10 (U = 2.7 eV on Mo) supercell, relaxed in a fixed cell", "program": "dft", "known_error": ""}, "notes": ["It is in a ferromagnetic supercell of 112 atoms that repeats every 12.1 Å.", "With a U, the energy of elemental O has a shift that is fitted to measured formation enthalpies.", "In the compound the chemical potential of O is at most its element's, and wherever it is lower, the vacancy costs less by as much.", "Only the neutral defect was calculated, though in a crystal with a gap a charged one may cost less.", "An element's sites are numbered in the order in which the structure lists them.", "The remaining notes are on the crystal's structure and ground state.", "r²SCAN+U+rVV10 can choose the wrong magnetic order, or give one to a crystal that really has none.", "A U can give moments to a compound with one d electron that really has none, as it does the metal SrVO₃, and VO₂, whose ions really pair."], "caution": "The crystal's structure or ground state is in some doubt; see the notes after the results.", "values": {"formation_energy_with_its_atom_put_in_its_element_eV": 3.39, "element_as": "O₂'s fitted energy", "change_of_net_moment_muB": 2.0}, "structure": {"origin_choice": 2, "cell": {"a": 6.181, "c": 4.162}, "sites": [["Mo", "2c", 0.25, 0.25, 0.3081], ["P", "2a", 0.25, 0.75, 0], ["O", "2c", 0.25, 0.25, 0.7127], ["O", "8g", 0.0578, 0.6863, 0.788]], "relaxed_in": "r²SCAN+U+rVV10 (U = 2.7 eV on Mo)", "starting_structure": "a calculated one from the Materials Project"}, "ground_state": {"method": "r²SCAN+U+rVV10", "program": "dft", "energy_above_hull_meV_per_atom": 0, "magnetic_order": "ferromagnetic", "kind_of_order_is_decided_in_this_method": false}, "notes_on_the_results": {"notes": ["Of the sites that DFT relaxed, the cheapest is O1.", "Relaxing moves the nearest atom, Mo, by 0.60 Å outwards. The only distance that shortens by 0.4 Å or more, to under 3.6 Å, is Mo–O, from 2.48 to 1.96 Å.", "The crystal's gap in r²SCAN+U+rVV10 is 2.05 eV, and the vacancy leaves 1.0 electrons in it, about 0.3 eV above the valence band. Its empty levels lie down to about 0.3 eV under the conduction band.", "Taken as a simple anion's, the vacancy frees two electrons. A U can hold them on single atoms, so relaxations were started with them on chosen atoms, and with none chosen. In the lowest, they go mainly to 1 Mo at 1.7 Å from the empty site. The moment within that atom's sphere is 1.5 μB, against 0.4 in the crystal. Of the four starts, three ended in that state. The start on 1 Mo at 1.7 Å ended with them on 1 Mo at 1.7 Å, 0.44 eV higher. Other placements may be lower.", "A learned potential (PET-OMat) gave DFT its first guess, and found no other low minimum by pushing the atoms around this vacancy. A further site was relaxed only with that potential, which puts O2 higher, though it can misrank them.", "The remaining notes are on the crystal's structure and ground state.", "The magnetic order is undecided, since the lowest states are too close to rank with confidence.", "The gap depends on the order: in r²SCAN+U+rVV10 and on the same k-points, another state, with opposed spins and no net moment, has a gap that is 0.25 eV wider.", "The gap in r²SCAN+U+rVV10 may be too narrow, but a U on Mo or W can also open a gap in a crystal that is really a metal."]}, "run_times": {"this_property": ["The learned potential PET-OMat, relaxations of a supercell with a vacancy (111 atoms, 2 defect positions): 80 s on 16 vCPUs (AMD EPYC).", "r²SCAN+U+rVV10 relaxation in a fixed cell, 5 runs (2×2×2 k-mesh, spin-polarised): from 64 s (112 atoms, 6 steps) to 5.0 min (111 atoms, 7 steps) on 16 vCPUs (AMD EPYC), summing to 12 min.", "r²SCAN+U+rVV10 single point, 2 runs (14 atoms, spin-polarised): 11 s (64 k-points) and 14 s (128 k-points) on 4 vCPUs (AMD EPYC).", "r²SCAN+U+rVV10 single point (111 atoms, 16 k-points, spin-polarised): 51 s on 16 vCPUs (AMD EPYC).", "Together these used 3.9 vCPU-hours.", "Its runs, timed or not, include those on the perfect crystal, but not any shared ones behind its element's energy."]}}